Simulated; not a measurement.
{"formula": "Ru3Se8", "space_group": "R-3", "property": "relaxed structure and formation energy", "method": {"name": "r²SCAN", "program": "dft", "known_error": "On compounds other than oxides and halides in our tests, it missed measured formation enthalpies by 0.06 eV per atom and volumes by 1.6% on average. Its competing phases and elements may have used any of our builds. Put on one zero, their energies agreed within 0.13 meV per atom in nine of ten, but about one magnetic run in fifty ended in another state."}, "notes": ["A learned potential took the relaxation's first steps, and DFT finished it. No distortion of lower symmetry was looked for, except any that an order of spins or orbitals brings, so the crystal may be unstable against one.", "The hull is built from a list of measured and predicted phases of these elements, in the same method. Most of those were relaxed by a learned potential and then loosely by DFT, which in a few left the potential's cell as it was.", "In our tests the cohesive energies of 22 transition metals missed by 0.4 eV per atom on average, and a compound carries its elements' errors in proportion.", "The states at the Fermi level are averaged over about 0.1 eV.", "A label such as Se1 counts that element's sites, in the structure's order.", "The formation energy is relative to hcp Ru and trigonal Se.", "Our list of phases has no other structure of this formula, so none was compared."], "caution": "Some of these results are doubtful; see the notes after them.", "values": {"formation_energy_eV_per_atom": -0.362, "energy_above_hull_meV_per_atom": 67, "cohesive_energy_eV_per_atom": 3.92, "band_gap_eV": 0.0, "states_at_fermi_level_per_eV_per_atom": 0.5, "unenhanced_sommerfeld_coefficient_mJ_per_K2_per_mol_of_atoms": 1.18, "density_g_per_cm3": 7.13, "volume_Å3_per_atom": 19.79, "magnetic_order": "antiferromagnetic", "kind_of_order_is_decided_in_this_method": false, "net_moment_μB_per_formula_unit": 0.0, "dimensions_of_bonding": 3, "is_polar": false, "nearest_neighbours_Å": {"Se–Se": 2.4, "Ru–Se": 2.46}, "neighbours": {"Ru": "6 Se (2 at 2.46, 2 at 2.48 and 2 at 2.52 Å) [RuSe₆ octahedron, angles 85 to 95°]", "Se1": "1 Se at 2.47 Å and 3 Ru at 2.52 Å", "Se2": "1 Se at 2.40 Å and 2 Ru at 2.46 and 2.48 Å"}, "lowest_mixture_of_other_formulas": [{"formula": "RuSe2", "space_group": "Pa-3", "share_of_atoms": 0.818, "formation_energy_eV_per_atom": -0.524, "structure_is_from": "the Materials Project"}, {"formula": "Se", "share_of_atoms": 0.182}], "energy_above_that_mixture_meV_per_atom": 67}, "structure": {"cell": {"a": 8.59, "c": 10.222}, "sites": [["Ru", "9d", 0.5, 0, 0.5], ["Se", "6c", 0, 0, 0.121], ["Se", "18f", 0.014, 0.2665, 0.3705]], "relaxed_in": "r²SCAN", "before_relaxation": {"source": "a calculated one, made by putting other elements into a structure from the Materials Project or the Crystallography Open Database and relaxing it with the learned potential PET-OMat", "space_group": "R-3", "cell": {"a": 8.572, "c": 10.374}, "sites": [["Ru", "9d", 0.5, 0, 0.5], ["Se", "6c", 0, 0, 0.1219], ["Se", "18f", 0.0104, 0.2636, 0.3704]]}}, "notes_on_the_results": {"notes": ["Through its 6 Se, Ru shares corners with 8 Ru (Ru–Se–Ru 117°).", "The relaxed crystal is itself among the listed phases, one from Alexandria.", "The magnetic order is undecided, since the lowest states are too close to rank with confidence. DFT often gives a metal weak moments that the real one lacks, so this one's may not be real."]}, "run_times": {"relaxation_and_ground_state": ["The learned potential PET-MAD, first guess at the structure, which DFT may not use (11 atoms): 13 s on 4 vCPUs (AMD EPYC).", "r²SCAN single point, 4 runs (11 atoms): from 10 s (160 k-points, light settings) to 29 s (160 k-points, spin-polarised, light settings) on 4 vCPUs (AMD EPYC), summing to 75 s.", "r²SCAN single point, 9 runs (spin-polarised): from 12 s (22 atoms, 80 k-points, light settings) to 1.7 min (22 atoms, 216 k-points) on 16 vCPUs (AMD EPYC), summing to 5.4 min.", "r²SCAN relaxation, 4 runs: from 17 s (11 atoms, 432 k-points, 5 steps) to 2.6 min (22 atoms, 216 k-points, spin-polarised, 4 steps) on 16 vCPUs (AMD EPYC), summing to 3.6 min.", "r²SCAN single point with band energies (22 atoms, 216 k-points, bands at 274 k-points, spin-polarised): 2.8 min on 16 vCPUs (AMD EPYC).", "Together these used 3.2 vCPU-hours."]}}